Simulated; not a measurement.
{"formula": "MgCoRh2C", "space_group": "P4/mmm", "property": "magnetic moments under pressure", "method": {"name": "r²SCAN, from cells of slightly less and more volume with the shape and atoms relaxed, at 0 K", "program": "dft", "known_error": "In our tests of r²SCAN on three strongly magnetic metals, the net moment's fall with pressure was within 12% of the measured one in two of them, but three times too small in YFe₂, and in 29 crystals whose d ln m/d ln V was 1 or more, another meta-GGA found no magnetic order in half, and typically differed by a factor of two in the rest."}, "notes": ["The remaining notes are on the crystal's structure and ground state.", "r²SCAN puts the magnetic metals Cr, Fe and Co too low in energy beside many of their compounds, so one that has been made can seem unstable, most of all where that element is among its competing phases.", "r²SCAN can give a metal moments that are too large, or that the real one lacks, and can choose the wrong order."], "values": {"log_moment_slope_with_log_volume": 2.19, "hydrostatic_bulk_modulus_GPa": 194}, "structure": {"cell": {"a": 4.043, "c": 3.796}, "sites": [["Mg", "1a", 0, 0, 0], ["Co", "1c", 0.5, 0.5, 0], ["Rh", "2e", 0, 0.5, 0.5], ["C", "1d", 0.5, 0.5, 0.5]], "relaxed_in": "r²SCAN", "starting_structure": "a calculated one from the Alexandria database"}, "ground_state": {"method": "r²SCAN", "program": "dft", "energy_above_hull_meV_per_atom": 38, "magnetic_order": "antiferromagnetic"}, "notes_on_the_results": {"notes": ["With 2% less and more volume (steps of 0.02 in ln V), and the shape and atoms relaxed, in the same magnetic order, the pressure changes by +4.07 and −3.70 GPa, which is a bulk modulus of 194 GPa. Each 1% of volume changes a by 0.28% and c by 0.45%.", "The integral of the spin density's size, which is 0.37 μB per atom, changes by −4.41% when squeezed and by +4.35% when stretched, so d ln m/d ln V is 2.19."]}, "run_times": {"this_property": ["r²SCAN relaxation in a fixed cell, 6 runs (10 atoms, 700 k-points, spin-polarised, 1 step): 22 to 37 s each on 16 vCPUs (Intel Xeon), summing to 3.0 min."]}}